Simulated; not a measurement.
{"series": "the passivants of one S vacancy (at S10, a vacancy of S) in a stack of amorphous SiO₂ on monolayer MoS₂, by the passivant", "what_changes": "the passivant", "about": "These values are gathered from the members' own records, and the series may have further members that aren't given here. A pair of members is compared in the methods that have both. The methods disagree on it if two put it in opposite orders, each by more than any stated margin, and it's otherwise too close to tell if one is within that margin. Signs are counted likewise. A percentage is null where the mean size is within the margin. Agreement between methods doesn't show that they're right.", "quantities": [{"quantity": "the binding energy against the free atoms or radicals, in eV, with the Fermi level at mid-gap in monolayer MoS₂", "methods_and_checks": ["Plane-wave PAW DFT, with waves that fade out about a cutoff of 510 eV and end at 561, the one k-point (¼, ¼, ¼) and 0.01 eV of Gaussian smearing. The meta-GGA r²SCAN and the screened hybrid HSE06 each relaxed all the atoms, at a fixed lattice. In this stack r²SCAN has rVV10 and HSE06 has D3(BJ), and the others have no dispersion. In the model that corrects for periodic images, the sheet has its bulk crystal's permittivities over one layer's spacing, and a further 0.6 Å of vacuum, with smoothed edges, parts it from the insulator on each side. That width was fitted to the far atoms' potentials in 58 charged states of such stacks with glasses, and in five with h-BN. The learned potential PET-MAD proposed the forms. Each defect is in its lowest held charge, and a group such as OH is whole unless a note says otherwise. A layer's band edges are calculated apart, in the same functional on a k-mesh, and lined up by the potential at its inner atoms. They are the bulk material's, and lack a thin layer's confinement, though a monolayer's are those of the lone sheet. A crystal's have r²SCAN's shift from spin–orbit coupling, which nothing else has, and a glass's lie in the tails of its bands. Against 10 measured activation energies of H₂'s reaction with dangling bonds and of the H's loss, with zero-point terms, HSE06 was 0.35 eV off on average (16% of their size). That missed our marks, but beat predicting no change between like cases. The others' mean misses were: HISS 0.36 eV (17%), r²SCAN 0.39 eV (18%). At the Si and Ge of a channel, its barriers counted from H₂ in the gas were on average 0.33 eV too low (21%), and its energies to free an H atom 0.48 eV too high (18%). Some of the measured barriers count from H₂ dissolved in the oxide, which could move that first error by 0.1 eV (6%) either way. Those are all in Si, SiGe, SiC or SiO₂, and no other material's, passivant's or step's energy was checked. r²SCAN's anharmonic X–H stretches were on average 2.6% from 12 measured ones, some of them on free surfaces. That failed our check, as it did no better between like cases than predicting no change. Against 10 measured levels of dangling bonds at Si and SiC under SiO₂, HSE06 was 0.58 eV off on average (28% of the gap). That failed our check, as it did no better between like cases than predicting no change. On Si its +1/0 levels were on average 0.31 eV too low (28%), and its 0/−1 levels 0.13 eV too high (12%). On SiC those of a C adatom over a second-layer C, which may not be the measured centre, were 2.01 eV too high (62%). Against 46 measured levels of main-group defects in bulk crystals, placed in the middle of such stacks' channels, HSE06 gave a value for 43, and was 0.13 eV off on average (7% of the gap). That missed our marks, but beat predicting no change between like cases. Against 24 measured levels of transition metals placed likewise, HSE06 was 0.18 eV off on average (13% of the gap). That passed our check. Against 9 measured levels in insulators, which are less surely assigned, HSE06 gave a value for 7, and was 0.54 eV off on average (8% of the insulator's calculated gap), mostly too low. That missed our marks, but beat predicting no change between like cases. Against 36 measured valence offsets at insulators, HSE06 was 0.73 eV off on average (36% of their size), mostly too low. That missed our marks, but beat predicting no change between like cases. HSE06's isotropic hyperfine couplings were a median of 22% from 9 measured ones. That missed our marks, but beat predicting no change between like cases. For amorphous SiO₂ on monolayer MoS₂, the HSE06 barrier for holes from MoS₂ into amorphous SiO₂, as a mean over its interfaces, is 1.17 eV (30%) under one laboratory's measurement. "], "members": [{"member": "2 F", "note": "Bare: In r²SCAN charge −2 lies 0.21 eV lower, by its relaxation alone, once the defect has moved to a site nearby, which isn't counted here. Bare: In charge −2 the atoms ended in different forms in HSE06 and r²SCAN, so part of their difference is one of structure. Bare: In HSE06's charge −2 the whole sheet has slid along the film, as only so small a cell allows. That is in its energy. With the passivant: In charge −2 the atoms ended in different forms in HSE06 and r²SCAN, so part of their difference is one of structure.", "HSE06": 7.53, "HISS": 7.24, "r²SCAN": 8.11}, {"member": "2 H", "note": "Bare: In r²SCAN charge −2 lies 0.21 eV lower, by its relaxation alone, once the defect has moved to a site nearby, which isn't counted here. Bare: In charge −2 the atoms ended in different forms in HSE06 and r²SCAN, so part of their difference is one of structure. Bare: In HSE06's charge −2 the whole sheet has slid along the film, as only so small a cell allows. That is in its energy. With the passivant: In charge 0 and −2 the atoms ended in different forms in HSE06 and r²SCAN, so part of their difference is one of structure. With the passivant: In HSE06's charge −2 the whole sheet has slid along the film, as only so small a cell allows. That is in its energy.", "HSE06": 5.08, "HISS": 4.89, "r²SCAN": 4.94}, {"member": "Cl", "note": "At mid-gap HSE06 has the charge 0 when bare, and +1 with the passivant. Bare: In r²SCAN charge −2 lies 0.21 eV lower, by its relaxation alone, once the defect has moved to a site nearby, which isn't counted here. Bare: In charge −2 the atoms ended in different forms in HSE06 and r²SCAN, so part of their difference is one of structure. Bare: In HSE06's charge −2 the whole sheet has slid along the film, as only so small a cell allows. That is in its energy.", "HSE06": 3.96, "HISS": 3.44, "r²SCAN": 3.68}, {"member": "F", "note": "Bare: In r²SCAN charge −2 lies 0.21 eV lower, by its relaxation alone, once the defect has moved to a site nearby, which isn't counted here. Bare: In charge −2 the atoms ended in different forms in HSE06 and r²SCAN, so part of their difference is one of structure. Bare: In HSE06's charge −2 the whole sheet has slid along the film, as only so small a cell allows. That is in its energy.", "HSE06": 4.29, "HISS": 4.44, "r²SCAN": 4.58}, {"member": "H", "note": "Bare: In r²SCAN charge −2 lies 0.21 eV lower, by its relaxation alone, once the defect has moved to a site nearby, which isn't counted here. Bare: In charge −2 the atoms ended in different forms in HSE06 and r²SCAN, so part of their difference is one of structure. Bare: In HSE06's charge −2 the whole sheet has slid along the film, as only so small a cell allows. That is in its energy.", "HSE06": 2.81, "HISS": 2.87, "r²SCAN": 2.7}, {"member": "N", "note": "At mid-gap HSE06 has the charge 0 when bare, and −1 with the passivant. Bare: In r²SCAN charge −2 lies 0.21 eV lower, by its relaxation alone, once the defect has moved to a site nearby, which isn't counted here. Bare: In charge −2 the atoms ended in different forms in HSE06 and r²SCAN, so part of their difference is one of structure. Bare: In HSE06's charge −2 the whole sheet has slid along the film, as only so small a cell allows. That is in its energy.", "HSE06": 6.11, "HISS": 5.67, "r²SCAN": 6.11}, {"member": "NH", "note": "Bare: In r²SCAN charge −2 lies 0.21 eV lower, by its relaxation alone, once the defect has moved to a site nearby, which isn't counted here. Bare: In charge −2 the atoms ended in different forms in HSE06 and r²SCAN, so part of their difference is one of structure. Bare: In HSE06's charge −2 the whole sheet has slid along the film, as only so small a cell allows. That is in its energy.", "HSE06": 6.53, "HISS": 6.19, "r²SCAN": 6.4}, {"member": "O", "note": "Bare: In r²SCAN charge −2 lies 0.21 eV lower, by its relaxation alone, once the defect has moved to a site nearby, which isn't counted here. Bare: In charge −2 the atoms ended in different forms in HSE06 and r²SCAN, so part of their difference is one of structure. Bare: In HSE06's charge −2 the whole sheet has slid along the film, as only so small a cell allows. That is in its energy.", "HSE06": 6.84, "HISS": 6.64, "r²SCAN": 7.14}], "agreement": {"margin": 0.05, "all methods": {"on_each_member's_sign": {"agree": 8, "disagree": 0}, "on_each_pair's_order": {"agree": 28, "disagree": 0}}, "HISS against HSE06": {"on_each_member's_sign": {"agree": 8, "disagree": 0}, "on_each_pair's_order": {"agree": 28, "disagree": 0}, "mean_difference": -0.221, "mean_absolute_difference_as_percent_of_the_mean_size": 5.1, "mean_absolute_difference_in_changes_between_members_as_percent_of_their_mean_size": 14.0}, "r²SCAN against HSE06": {"on_each_member's_sign": {"agree": 8, "disagree": 0}, "on_each_pair's_order": {"agree": 28, "disagree": 0}, "mean_difference": 0.0637, "mean_absolute_difference_as_percent_of_the_mean_size": 4.2, "mean_absolute_difference_in_changes_between_members_as_percent_of_their_mean_size": 17.4}}}, {"quantity": "the energy that passivation takes up, in eV, with atoms exchanged with their elements and the Fermi level at mid-gap in monolayer MoS₂", "methods_and_checks": ["Plane-wave PAW DFT, with waves that fade out about a cutoff of 510 eV and end at 561, the one k-point (¼, ¼, ¼) and 0.01 eV of Gaussian smearing. The meta-GGA r²SCAN and the screened hybrid HSE06 each relaxed all the atoms, at a fixed lattice. In this stack r²SCAN has rVV10 and HSE06 has D3(BJ), and the others have no dispersion. In the model that corrects for periodic images, the sheet has its bulk crystal's permittivities over one layer's spacing, and a further 0.6 Å of vacuum, with smoothed edges, parts it from the insulator on each side. That width was fitted to the far atoms' potentials in 58 charged states of such stacks with glasses, and in five with h-BN. The learned potential PET-MAD proposed the forms. Each defect is in its lowest held charge, and a group such as OH is whole unless a note says otherwise. A layer's band edges are calculated apart, in the same functional on a k-mesh, and lined up by the potential at its inner atoms. They are the bulk material's, and lack a thin layer's confinement, though a monolayer's are those of the lone sheet. A crystal's have r²SCAN's shift from spin–orbit coupling, which nothing else has, and a glass's lie in the tails of its bands. Against 10 measured activation energies of H₂'s reaction with dangling bonds and of the H's loss, with zero-point terms, HSE06 was 0.35 eV off on average (16% of their size). That missed our marks, but beat predicting no change between like cases. The others' mean misses were: HISS 0.36 eV (17%), r²SCAN 0.39 eV (18%). At the Si and Ge of a channel, its barriers counted from H₂ in the gas were on average 0.33 eV too low (21%), and its energies to free an H atom 0.48 eV too high (18%). Some of the measured barriers count from H₂ dissolved in the oxide, which could move that first error by 0.1 eV (6%) either way. Those are all in Si, SiGe, SiC or SiO₂, and no other material's, passivant's or step's energy was checked. r²SCAN's anharmonic X–H stretches were on average 2.6% from 12 measured ones, some of them on free surfaces. That failed our check, as it did no better between like cases than predicting no change. Against 10 measured levels of dangling bonds at Si and SiC under SiO₂, HSE06 was 0.58 eV off on average (28% of the gap). That failed our check, as it did no better between like cases than predicting no change. On Si its +1/0 levels were on average 0.31 eV too low (28%), and its 0/−1 levels 0.13 eV too high (12%). On SiC those of a C adatom over a second-layer C, which may not be the measured centre, were 2.01 eV too high (62%). Against 46 measured levels of main-group defects in bulk crystals, placed in the middle of such stacks' channels, HSE06 gave a value for 43, and was 0.13 eV off on average (7% of the gap). That missed our marks, but beat predicting no change between like cases. Against 24 measured levels of transition metals placed likewise, HSE06 was 0.18 eV off on average (13% of the gap). That passed our check. Against 9 measured levels in insulators, which are less surely assigned, HSE06 gave a value for 7, and was 0.54 eV off on average (8% of the insulator's calculated gap), mostly too low. That missed our marks, but beat predicting no change between like cases. Against 36 measured valence offsets at insulators, HSE06 was 0.73 eV off on average (36% of their size), mostly too low. That missed our marks, but beat predicting no change between like cases. HSE06's isotropic hyperfine couplings were a median of 22% from 9 measured ones. That missed our marks, but beat predicting no change between like cases. For amorphous SiO₂ on monolayer MoS₂, the HSE06 barrier for holes from MoS₂ into amorphous SiO₂, as a mean over its interfaces, is 1.17 eV (30%) under one laboratory's measurement. "], "members": [{"member": "2 F", "note": "Bare: In r²SCAN charge −2 lies 0.21 eV lower, by its relaxation alone, once the defect has moved to a site nearby, which isn't counted here. Bare: In charge −2 the atoms ended in different forms in HSE06 and r²SCAN, so part of their difference is one of structure. Bare: In HSE06's charge −2 the whole sheet has slid along the film, as only so small a cell allows. That is in its energy. With the passivant: In charge −2 the atoms ended in different forms in HSE06 and r²SCAN, so part of their difference is one of structure.", "HSE06": -5.97, "HISS": -5.95, "r²SCAN": -6.38}, {"member": "2 H", "note": "Bare: In r²SCAN charge −2 lies 0.21 eV lower, by its relaxation alone, once the defect has moved to a site nearby, which isn't counted here. Bare: In charge −2 the atoms ended in different forms in HSE06 and r²SCAN, so part of their difference is one of structure. Bare: In HSE06's charge −2 the whole sheet has slid along the film, as only so small a cell allows. That is in its energy. With the passivant: In charge 0 and −2 the atoms ended in different forms in HSE06 and r²SCAN, so part of their difference is one of structure. With the passivant: In HSE06's charge −2 the whole sheet has slid along the film, as only so small a cell allows. That is in its energy.", "HSE06": -0.55, "HISS": -0.36, "r²SCAN": -0.27}, {"member": "Cl", "note": "At mid-gap HSE06 has the charge 0 when bare, and +1 with the passivant. Bare: In r²SCAN charge −2 lies 0.21 eV lower, by its relaxation alone, once the defect has moved to a site nearby, which isn't counted here. Bare: In charge −2 the atoms ended in different forms in HSE06 and r²SCAN, so part of their difference is one of structure. Bare: In HSE06's charge −2 the whole sheet has slid along the film, as only so small a cell allows. That is in its energy.", "HSE06": -2.64, "HISS": -2.23, "r²SCAN": -2.37}, {"member": "F", "note": "Bare: In r²SCAN charge −2 lies 0.21 eV lower, by its relaxation alone, once the defect has moved to a site nearby, which isn't counted here. Bare: In charge −2 the atoms ended in different forms in HSE06 and r²SCAN, so part of their difference is one of structure. Bare: In HSE06's charge −2 the whole sheet has slid along the film, as only so small a cell allows. That is in its energy.", "HSE06": -3.51, "HISS": -3.79, "r²SCAN": -3.72}, {"member": "H", "note": "Bare: In r²SCAN charge −2 lies 0.21 eV lower, by its relaxation alone, once the defect has moved to a site nearby, which isn't counted here. Bare: In charge −2 the atoms ended in different forms in HSE06 and r²SCAN, so part of their difference is one of structure. Bare: In HSE06's charge −2 the whole sheet has slid along the film, as only so small a cell allows. That is in its energy.", "HSE06": -0.54, "HISS": -0.61, "r²SCAN": -0.37}, {"member": "N", "note": "At mid-gap HSE06 has the charge 0 when bare, and −1 with the passivant. Bare: In r²SCAN charge −2 lies 0.21 eV lower, by its relaxation alone, once the defect has moved to a site nearby, which isn't counted here. Bare: In charge −2 the atoms ended in different forms in HSE06 and r²SCAN, so part of their difference is one of structure. Bare: In HSE06's charge −2 the whole sheet has slid along the film, as only so small a cell allows. That is in its energy.", "HSE06": -1.2, "HISS": -0.99, "r²SCAN": -1.31}, {"member": "NH", "note": "Bare: In r²SCAN charge −2 lies 0.21 eV lower, by its relaxation alone, once the defect has moved to a site nearby, which isn't counted here. Bare: In charge −2 the atoms ended in different forms in HSE06 and r²SCAN, so part of their difference is one of structure. Bare: In HSE06's charge −2 the whole sheet has slid along the film, as only so small a cell allows. That is in its energy.", "HSE06": -3.06, "HISS": -2.88, "r²SCAN": -2.94}, {"member": "O", "note": "Bare: In r²SCAN charge −2 lies 0.21 eV lower, by its relaxation alone, once the defect has moved to a site nearby, which isn't counted here. Bare: In charge −2 the atoms ended in different forms in HSE06 and r²SCAN, so part of their difference is one of structure. Bare: In HSE06's charge −2 the whole sheet has slid along the film, as only so small a cell allows. That is in its energy.", "HSE06": -4.12, "HISS": -4.11, "r²SCAN": -4.3}], "agreement": {"margin": 0.05, "all methods": {"on_each_member's_sign": {"agree": 8, "disagree": 0}, "on_each_pair's_order": {"agree": 27, "disagree": 0, "too_close_to_tell": 1}}, "HISS against HSE06": {"on_each_member's_sign": {"agree": 8, "disagree": 0}, "on_each_pair's_order": {"agree": 27, "disagree": 0, "too_close_to_tell": 1}, "mean_difference": 0.0837, "mean_absolute_difference_as_percent_of_the_mean_size": 6.3, "mean_absolute_difference_in_changes_between_members_as_percent_of_their_mean_size": 11.0}, "r²SCAN against HSE06": {"on_each_member's_sign": {"agree": 8, "disagree": 0}, "on_each_pair's_order": {"agree": 27, "disagree": 0, "too_close_to_tell": 1}, "mean_difference": -0.00875, "mean_absolute_difference_as_percent_of_the_mean_size": 8.1, "mean_absolute_difference_in_changes_between_members_as_percent_of_their_mean_size": 13.5}}}, {"quantity": "the level 0/−1 with the passivant, in eV over the valence edge of monolayer MoS₂", "methods_and_checks": ["Plane-wave PAW DFT, with waves that fade out about a cutoff of 510 eV and end at 561, the one k-point (¼, ¼, ¼) and 0.01 eV of Gaussian smearing. The meta-GGA r²SCAN and the screened hybrid HSE06 each relaxed all the atoms, at a fixed lattice. In this stack r²SCAN has rVV10 and HSE06 has D3(BJ), and the others have no dispersion. In the model that corrects for periodic images, the sheet has its bulk crystal's permittivities over one layer's spacing, and a further 0.6 Å of vacuum, with smoothed edges, parts it from the insulator on each side. That width was fitted to the far atoms' potentials in 58 charged states of such stacks with glasses, and in five with h-BN. The learned potential PET-MAD proposed the forms. Each defect is in its lowest held charge, and a group such as OH is whole unless a note says otherwise. A layer's band edges are calculated apart, in the same functional on a k-mesh, and lined up by the potential at its inner atoms. They are the bulk material's, and lack a thin layer's confinement, though a monolayer's are those of the lone sheet. A crystal's have r²SCAN's shift from spin–orbit coupling, which nothing else has, and a glass's lie in the tails of its bands. Against 10 measured activation energies of H₂'s reaction with dangling bonds and of the H's loss, with zero-point terms, HSE06 was 0.35 eV off on average (16% of their size). That missed our marks, but beat predicting no change between like cases. The others' mean misses were: HISS 0.36 eV (17%), r²SCAN 0.39 eV (18%). At the Si and Ge of a channel, its barriers counted from H₂ in the gas were on average 0.33 eV too low (21%), and its energies to free an H atom 0.48 eV too high (18%). Some of the measured barriers count from H₂ dissolved in the oxide, which could move that first error by 0.1 eV (6%) either way. Those are all in Si, SiGe, SiC or SiO₂, and no other material's, passivant's or step's energy was checked. r²SCAN's anharmonic X–H stretches were on average 2.6% from 12 measured ones, some of them on free surfaces. That failed our check, as it did no better between like cases than predicting no change. Against 10 measured levels of dangling bonds at Si and SiC under SiO₂, HSE06 was 0.58 eV off on average (28% of the gap). That failed our check, as it did no better between like cases than predicting no change. On Si its +1/0 levels were on average 0.31 eV too low (28%), and its 0/−1 levels 0.13 eV too high (12%). On SiC those of a C adatom over a second-layer C, which may not be the measured centre, were 2.01 eV too high (62%). Against 46 measured levels of main-group defects in bulk crystals, placed in the middle of such stacks' channels, HSE06 gave a value for 43, and was 0.13 eV off on average (7% of the gap). That missed our marks, but beat predicting no change between like cases. Against 24 measured levels of transition metals placed likewise, HSE06 was 0.18 eV off on average (13% of the gap). That passed our check. Against 9 measured levels in insulators, which are less surely assigned, HSE06 gave a value for 7, and was 0.54 eV off on average (8% of the insulator's calculated gap), mostly too low. That missed our marks, but beat predicting no change between like cases. Against 36 measured valence offsets at insulators, HSE06 was 0.73 eV off on average (36% of their size), mostly too low. That missed our marks, but beat predicting no change between like cases. HSE06's isotropic hyperfine couplings were a median of 22% from 9 measured ones. That missed our marks, but beat predicting no change between like cases. For amorphous SiO₂ on monolayer MoS₂, the HSE06 barrier for holes from MoS₂ into amorphous SiO₂, as a mean over its interfaces, is 1.17 eV (30%) under one laboratory's measurement. "], "members": [{"member": "2 F", "note": "Bare: In r²SCAN charge −2 lies 0.21 eV lower, by its relaxation alone, once the defect has moved to a site nearby, which isn't counted here. Bare: In charge −2 the atoms ended in different forms in HSE06 and r²SCAN, so part of their difference is one of structure. Bare: In HSE06's charge −2 the whole sheet has slid along the film, as only so small a cell allows. That is in its energy. With the passivant: In charge −2 the atoms ended in different forms in HSE06 and r²SCAN, so part of their difference is one of structure.", "HSE06": 1.48, "HISS": 1.33, "TASK": 1.31, "r²SCAN": 1.38}, {"member": "2 H", "note": "Bare: In r²SCAN charge −2 lies 0.21 eV lower, by its relaxation alone, once the defect has moved to a site nearby, which isn't counted here. Bare: In charge −2 the atoms ended in different forms in HSE06 and r²SCAN, so part of their difference is one of structure. Bare: In HSE06's charge −2 the whole sheet has slid along the film, as only so small a cell allows. That is in its energy. With the passivant: In charge 0 and −2 the atoms ended in different forms in HSE06 and r²SCAN, so part of their difference is one of structure. With the passivant: In HSE06's charge −2 the whole sheet has slid along the film, as only so small a cell allows. That is in its energy.", "HSE06": 1.43, "HISS": 1.25, "TASK": 1.39, "r²SCAN": 1.31}, {"member": "Cl", "note": "Bare: In r²SCAN charge −2 lies 0.21 eV lower, by its relaxation alone, once the defect has moved to a site nearby, which isn't counted here. Bare: In charge −2 the atoms ended in different forms in HSE06 and r²SCAN, so part of their difference is one of structure. Bare: In HSE06's charge −2 the whole sheet has slid along the film, as only so small a cell allows. That is in its energy.", "HSE06": 2.05, "HISS": 1.97, "TASK": 1.99, "r²SCAN": 1.87}, {"member": "F", "note": "Bare: In r²SCAN charge −2 lies 0.21 eV lower, by its relaxation alone, once the defect has moved to a site nearby, which isn't counted here. Bare: In charge −2 the atoms ended in different forms in HSE06 and r²SCAN, so part of their difference is one of structure. Bare: In HSE06's charge −2 the whole sheet has slid along the film, as only so small a cell allows. That is in its energy.", "HSE06": 1.95, "HISS": 2.05, "TASK": 1.78, "r²SCAN": 1.7}, {"member": "H", "note": "Bare: In r²SCAN charge −2 lies 0.21 eV lower, by its relaxation alone, once the defect has moved to a site nearby, which isn't counted here. Bare: In charge −2 the atoms ended in different forms in HSE06 and r²SCAN, so part of their difference is one of structure. Bare: In HSE06's charge −2 the whole sheet has slid along the film, as only so small a cell allows. That is in its energy.", "HSE06": 1.39, "HISS": 1.24, "TASK": 1.35, "r²SCAN": 1.24}, {"member": "N", "note": "Bare: In r²SCAN charge −2 lies 0.21 eV lower, by its relaxation alone, once the defect has moved to a site nearby, which isn't counted here. Bare: In charge −2 the atoms ended in different forms in HSE06 and r²SCAN, so part of their difference is one of structure. Bare: In HSE06's charge −2 the whole sheet has slid along the film, as only so small a cell allows. That is in its energy.", "HSE06": 0.81, "HISS": 0.8, "TASK": 0.61, "r²SCAN": 0.63}], "agreement": {"margin": 0.05, "HISS against HSE06": {"on_each_member's_sign": {"agree": 6, "disagree": 0}, "on_each_pair's_order": {"agree": 12, "disagree": 1, "too_close_to_tell": 2}, "mean_difference": -0.0783, "mean_absolute_difference_as_percent_of_the_mean_size": 7.4, "mean_absolute_difference_in_changes_between_members_as_percent_of_their_mean_size": 23.8}, "TASK against HSE06": {"on_each_member's_sign": {"agree": 6, "disagree": 0}, "on_each_pair's_order": {"agree": 12, "disagree": 0, "too_close_to_tell": 3}, "mean_difference": -0.113, "mean_absolute_difference_as_percent_of_the_mean_size": 7.5, "mean_absolute_difference_in_changes_between_members_as_percent_of_their_mean_size": 16.4}, "r²SCAN against HSE06": {"on_each_member's_sign": {"agree": 6, "disagree": 0}, "on_each_pair's_order": {"agree": 13, "disagree": 0, "too_close_to_tell": 2}, "mean_difference": -0.163, "mean_absolute_difference_as_percent_of_the_mean_size": 10.8, "mean_absolute_difference_in_changes_between_members_as_percent_of_their_mean_size": 12.1}}}, {"quantity": "the level −1/−2 with the passivant, in eV over the valence edge of monolayer MoS₂", "methods_and_checks": ["Plane-wave PAW DFT, with waves that fade out about a cutoff of 510 eV and end at 561, the one k-point (¼, ¼, ¼) and 0.01 eV of Gaussian smearing. The meta-GGA r²SCAN and the screened hybrid HSE06 each relaxed all the atoms, at a fixed lattice. In this stack r²SCAN has rVV10 and HSE06 has D3(BJ), and the others have no dispersion. In the model that corrects for periodic images, the sheet has its bulk crystal's permittivities over one layer's spacing, and a further 0.6 Å of vacuum, with smoothed edges, parts it from the insulator on each side. That width was fitted to the far atoms' potentials in 58 charged states of such stacks with glasses, and in five with h-BN. The learned potential PET-MAD proposed the forms. Each defect is in its lowest held charge, and a group such as OH is whole unless a note says otherwise. A layer's band edges are calculated apart, in the same functional on a k-mesh, and lined up by the potential at its inner atoms. They are the bulk material's, and lack a thin layer's confinement, though a monolayer's are those of the lone sheet. A crystal's have r²SCAN's shift from spin–orbit coupling, which nothing else has, and a glass's lie in the tails of its bands. Against 10 measured activation energies of H₂'s reaction with dangling bonds and of the H's loss, with zero-point terms, HSE06 was 0.35 eV off on average (16% of their size). That missed our marks, but beat predicting no change between like cases. The others' mean misses were: HISS 0.36 eV (17%), r²SCAN 0.39 eV (18%). At the Si and Ge of a channel, its barriers counted from H₂ in the gas were on average 0.33 eV too low (21%), and its energies to free an H atom 0.48 eV too high (18%). Some of the measured barriers count from H₂ dissolved in the oxide, which could move that first error by 0.1 eV (6%) either way. Those are all in Si, SiGe, SiC or SiO₂, and no other material's, passivant's or step's energy was checked. r²SCAN's anharmonic X–H stretches were on average 2.6% from 12 measured ones, some of them on free surfaces. That failed our check, as it did no better between like cases than predicting no change. Against 10 measured levels of dangling bonds at Si and SiC under SiO₂, HSE06 was 0.58 eV off on average (28% of the gap). That failed our check, as it did no better between like cases than predicting no change. On Si its +1/0 levels were on average 0.31 eV too low (28%), and its 0/−1 levels 0.13 eV too high (12%). On SiC those of a C adatom over a second-layer C, which may not be the measured centre, were 2.01 eV too high (62%). Against 46 measured levels of main-group defects in bulk crystals, placed in the middle of such stacks' channels, HSE06 gave a value for 43, and was 0.13 eV off on average (7% of the gap). That missed our marks, but beat predicting no change between like cases. Against 24 measured levels of transition metals placed likewise, HSE06 was 0.18 eV off on average (13% of the gap). That passed our check. Against 9 measured levels in insulators, which are less surely assigned, HSE06 gave a value for 7, and was 0.54 eV off on average (8% of the insulator's calculated gap), mostly too low. That missed our marks, but beat predicting no change between like cases. Against 36 measured valence offsets at insulators, HSE06 was 0.73 eV off on average (36% of their size), mostly too low. That missed our marks, but beat predicting no change between like cases. HSE06's isotropic hyperfine couplings were a median of 22% from 9 measured ones. That missed our marks, but beat predicting no change between like cases. For amorphous SiO₂ on monolayer MoS₂, the HSE06 barrier for holes from MoS₂ into amorphous SiO₂, as a mean over its interfaces, is 1.17 eV (30%) under one laboratory's measurement. "], "members": [{"member": "2 F", "note": "Bare: In r²SCAN charge −2 lies 0.21 eV lower, by its relaxation alone, once the defect has moved to a site nearby, which isn't counted here. Bare: In charge −2 the atoms ended in different forms in HSE06 and r²SCAN, so part of their difference is one of structure. Bare: In HSE06's charge −2 the whole sheet has slid along the film, as only so small a cell allows. That is in its energy. With the passivant: In charge −2 the atoms ended in different forms in HSE06 and r²SCAN, so part of their difference is one of structure.", "HSE06": 2.22, "HISS": 2.29, "TASK": 2.07, "r²SCAN": 2.0}, {"member": "2 H", "note": "Bare: In r²SCAN charge −2 lies 0.21 eV lower, by its relaxation alone, once the defect has moved to a site nearby, which isn't counted here. Bare: In charge −2 the atoms ended in different forms in HSE06 and r²SCAN, so part of their difference is one of structure. Bare: In HSE06's charge −2 the whole sheet has slid along the film, as only so small a cell allows. That is in its energy. With the passivant: In charge 0 and −2 the atoms ended in different forms in HSE06 and r²SCAN, so part of their difference is one of structure. With the passivant: In HSE06's charge −2 the whole sheet has slid along the film, as only so small a cell allows. That is in its energy.", "HSE06": 2.42, "HISS": 2.57, "TASK": 2.31, "r²SCAN": 2.34}, {"member": "H", "note": "Bare: In r²SCAN charge −2 lies 0.21 eV lower, by its relaxation alone, once the defect has moved to a site nearby, which isn't counted here. Bare: In charge −2 the atoms ended in different forms in HSE06 and r²SCAN, so part of their difference is one of structure. Bare: In HSE06's charge −2 the whole sheet has slid along the film, as only so small a cell allows. That is in its energy.", "HSE06": 2.49, "HISS": 2.66, "TASK": 2.35, "r²SCAN": 2.18}], "agreement": {"margin": 0.05, "HISS against HSE06": {"on_each_member's_sign": {"agree": 3, "disagree": 0}, "on_each_pair's_order": {"agree": 3, "disagree": 0}, "mean_difference": 0.13, "mean_absolute_difference_as_percent_of_the_mean_size": 5.5, "mean_absolute_difference_in_changes_between_members_as_percent_of_their_mean_size": 37.0}, "TASK against HSE06": {"on_each_member's_sign": {"agree": 3, "disagree": 0}, "on_each_pair's_order": {"agree": 2, "disagree": 0, "too_close_to_tell": 1}, "mean_difference": -0.133, "mean_absolute_difference_as_percent_of_the_mean_size": 5.6, "mean_absolute_difference_in_changes_between_members_as_percent_of_their_mean_size": 14.8}, "r²SCAN against HSE06": {"on_each_member's_sign": {"agree": 3, "disagree": 0}, "on_each_pair's_order": {"agree": 2, "disagree": 1}, "mean_difference": -0.203, "mean_absolute_difference_as_percent_of_the_mean_size": 8.6, "mean_absolute_difference_in_changes_between_members_as_percent_of_their_mean_size": 85.2}}}, {"quantity": "the level +1/0 with the passivant, in eV over the valence edge of monolayer MoS₂", "methods_and_checks": ["Plane-wave PAW DFT, with waves that fade out about a cutoff of 510 eV and end at 561, the one k-point (¼, ¼, ¼) and 0.01 eV of Gaussian smearing. The meta-GGA r²SCAN and the screened hybrid HSE06 each relaxed all the atoms, at a fixed lattice. In this stack r²SCAN has rVV10 and HSE06 has D3(BJ), and the others have no dispersion. In the model that corrects for periodic images, the sheet has its bulk crystal's permittivities over one layer's spacing, and a further 0.6 Å of vacuum, with smoothed edges, parts it from the insulator on each side. That width was fitted to the far atoms' potentials in 58 charged states of such stacks with glasses, and in five with h-BN. The learned potential PET-MAD proposed the forms. Each defect is in its lowest held charge, and a group such as OH is whole unless a note says otherwise. A layer's band edges are calculated apart, in the same functional on a k-mesh, and lined up by the potential at its inner atoms. They are the bulk material's, and lack a thin layer's confinement, though a monolayer's are those of the lone sheet. A crystal's have r²SCAN's shift from spin–orbit coupling, which nothing else has, and a glass's lie in the tails of its bands. Against 10 measured activation energies of H₂'s reaction with dangling bonds and of the H's loss, with zero-point terms, HSE06 was 0.35 eV off on average (16% of their size). That missed our marks, but beat predicting no change between like cases. The others' mean misses were: HISS 0.36 eV (17%), r²SCAN 0.39 eV (18%). At the Si and Ge of a channel, its barriers counted from H₂ in the gas were on average 0.33 eV too low (21%), and its energies to free an H atom 0.48 eV too high (18%). Some of the measured barriers count from H₂ dissolved in the oxide, which could move that first error by 0.1 eV (6%) either way. Those are all in Si, SiGe, SiC or SiO₂, and no other material's, passivant's or step's energy was checked. r²SCAN's anharmonic X–H stretches were on average 2.6% from 12 measured ones, some of them on free surfaces. That failed our check, as it did no better between like cases than predicting no change. Against 10 measured levels of dangling bonds at Si and SiC under SiO₂, HSE06 was 0.58 eV off on average (28% of the gap). That failed our check, as it did no better between like cases than predicting no change. On Si its +1/0 levels were on average 0.31 eV too low (28%), and its 0/−1 levels 0.13 eV too high (12%). On SiC those of a C adatom over a second-layer C, which may not be the measured centre, were 2.01 eV too high (62%). Against 46 measured levels of main-group defects in bulk crystals, placed in the middle of such stacks' channels, HSE06 gave a value for 43, and was 0.13 eV off on average (7% of the gap). That missed our marks, but beat predicting no change between like cases. Against 24 measured levels of transition metals placed likewise, HSE06 was 0.18 eV off on average (13% of the gap). That passed our check. Against 9 measured levels in insulators, which are less surely assigned, HSE06 gave a value for 7, and was 0.54 eV off on average (8% of the insulator's calculated gap), mostly too low. That missed our marks, but beat predicting no change between like cases. Against 36 measured valence offsets at insulators, HSE06 was 0.73 eV off on average (36% of their size), mostly too low. That missed our marks, but beat predicting no change between like cases. HSE06's isotropic hyperfine couplings were a median of 22% from 9 measured ones. That missed our marks, but beat predicting no change between like cases. For amorphous SiO₂ on monolayer MoS₂, the HSE06 barrier for holes from MoS₂ into amorphous SiO₂, as a mean over its interfaces, is 1.17 eV (30%) under one laboratory's measurement. "], "members": [{"member": "2 H", "note": "Bare: In r²SCAN charge −2 lies 0.21 eV lower, by its relaxation alone, once the defect has moved to a site nearby, which isn't counted here. Bare: In charge −2 the atoms ended in different forms in HSE06 and r²SCAN, so part of their difference is one of structure. Bare: In HSE06's charge −2 the whole sheet has slid along the film, as only so small a cell allows. That is in its energy. With the passivant: In charge 0 and −2 the atoms ended in different forms in HSE06 and r²SCAN, so part of their difference is one of structure. With the passivant: In HSE06's charge −2 the whole sheet has slid along the film, as only so small a cell allows. That is in its energy.", "HSE06": 0.74, "HISS": 0.99, "TASK": 0.31, "r²SCAN": 0.48}, {"member": "Cl", "note": "Bare: In r²SCAN charge −2 lies 0.21 eV lower, by its relaxation alone, once the defect has moved to a site nearby, which isn't counted here. Bare: In charge −2 the atoms ended in different forms in HSE06 and r²SCAN, so part of their difference is one of structure. Bare: In HSE06's charge −2 the whole sheet has slid along the film, as only so small a cell allows. That is in its energy.", "HSE06": 1.4, "HISS": 1.25, "TASK": 1.32, "r²SCAN": 1.22}, {"member": "F", "note": "Bare: In r²SCAN charge −2 lies 0.21 eV lower, by its relaxation alone, once the defect has moved to a site nearby, which isn't counted here. Bare: In charge −2 the atoms ended in different forms in HSE06 and r²SCAN, so part of their difference is one of structure. Bare: In HSE06's charge −2 the whole sheet has slid along the film, as only so small a cell allows. That is in its energy.", "HSE06": 1.06, "HISS": 0.93, "TASK": 1.08, "r²SCAN": 0.95}, {"member": "H", "note": "Bare: In r²SCAN charge −2 lies 0.21 eV lower, by its relaxation alone, once the defect has moved to a site nearby, which isn't counted here. Bare: In charge −2 the atoms ended in different forms in HSE06 and r²SCAN, so part of their difference is one of structure. Bare: In HSE06's charge −2 the whole sheet has slid along the film, as only so small a cell allows. That is in its energy.", "HSE06": 0.61, "HISS": 0.48, "TASK": 0.53, "r²SCAN": 0.47}, {"member": "N", "note": "Bare: In r²SCAN charge −2 lies 0.21 eV lower, by its relaxation alone, once the defect has moved to a site nearby, which isn't counted here. Bare: In charge −2 the atoms ended in different forms in HSE06 and r²SCAN, so part of their difference is one of structure. Bare: In HSE06's charge −2 the whole sheet has slid along the film, as only so small a cell allows. That is in its energy.", "HSE06": 0.09, "HISS": -0.03, "TASK": 0.15, "r²SCAN": -0.02}], "agreement": {"margin": 0.05, "HISS against HSE06": {"on_each_member's_sign": {"agree": 4, "disagree": 0, "too_close_to_tell": 1}, "on_each_pair's_order": {"agree": 9, "disagree": 1}, "mean_difference": -0.056, "mean_absolute_difference_as_percent_of_the_mean_size": 20.0, "mean_absolute_difference_in_changes_between_members_as_percent_of_their_mean_size": 26.4}, "TASK against HSE06": {"on_each_member's_sign": {"agree": 5, "disagree": 0}, "on_each_pair's_order": {"agree": 9, "disagree": 1}, "mean_difference": -0.102, "mean_absolute_difference_as_percent_of_the_mean_size": 17.2, "mean_absolute_difference_in_changes_between_members_as_percent_of_their_mean_size": 35.2}, "r²SCAN against HSE06": {"on_each_member's_sign": {"agree": 4, "disagree": 0, "too_close_to_tell": 1}, "on_each_pair's_order": {"agree": 9, "disagree": 0, "too_close_to_tell": 1}, "mean_difference": -0.16, "mean_absolute_difference_as_percent_of_the_mean_size": 20.5, "mean_absolute_difference_in_changes_between_members_as_percent_of_their_mean_size": 12.1}}}]}